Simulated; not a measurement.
{"formula": "Ba2Cu2SbAs", "space_group": "P-6m2", "property": "plasma frequency and Fermi velocity", "method": {"name": "r²SCAN+rVV10", "program": "The DFT code and BoltzTraP2 26.3.1", "known_error": "In our tests on 28 metals, its plasma frequencies missed the measured ones by 13% in the median and were mostly too high, most of all in the magnets Fe and FeSn, at 1.7 and 2.6 times the measured."}, "notes": ["BoltzTraP2 interpolated the bands from 288 irreducible k-points. The sums over the Fermi surface are at 300 K, without spin–orbit coupling. The plasma frequency is Drude's, unscreened. All electrons are taken to have one mean free path λ, which isn't calculated. Correlations that make electrons heavier are left out."], "caution": "Some of these results are doubtful; see the notes after them.", "structure": {"cell": {"a": 4.45, "c": 9.359}, "sites": [["Ba", "2g", 0, 0, 0.2398], ["Cu", "1c", "1/3", "2/3", 0], ["Cu", "1f", "2/3", "1/3", 0.5], ["Sb", "1d", "1/3", "2/3", 0.5], ["As", "1e", "2/3", "1/3", 0]], "relaxed_in": "r²SCAN+rVV10", "starting_structure": "a calculated one from the Open Quantum Materials Database"}, "values": {"plasma_frequency_eV": 1.16, "rms_fermi_velocity_1e5_m_per_s": 3.45, "resistivity_times_mean_free_path_1e-16_ohm_m2": 135, "lowest_plasma_frequency_eV": 0.67, "highest_plasma_frequency_eV": 1.34, "resistivity_times_mean_free_path_along_best_axis_1e-16_ohm_m2": 106, "resistivity_times_mean_free_path_along_worst_axis_1e-16_ohm_m2": 289}, "ground_state": {"method": "r²SCAN+rVV10", "program": "dft", "energy_above_hull_meV_per_atom": 17, "magnetic_order": "none"}, "notes_on_the_results": {"notes": ["The plasma frequency is 1.34 eV in the ab plane and 0.67 along c, with a root mean square of 1.16. On their own k-mesh, these sums have 0.12 states per eV and atom at the Fermi level.", "The resistivity times λ is 106 × 10⁻¹⁶ Ω m² in the ab plane and 289 along c, with a harmonic mean of 135.", "In this method it has few carriers, whose number rests on a slight overlap of the bands, so these figures are only rough."]}, "run_times": {"this_property": ["r²SCAN+rVV10 single point with band energies, 2 runs (6 atoms, 405 k-points): 24 s (bands at 48 k-points) and 34 s (bands at 108 k-points) on 4 vCPUs (AMD EPYC).", "r²SCAN+rVV10 single point with band energies, 3 runs (6 atoms, 405 k-points): from 7 s to 12 s (both of those: bands at 320 k-points) on 16 vCPUs (AMD EPYC), summing to 30 s.", "BoltzTraP2, band interpolation and Boltzmann transport, 3 runs (6 atoms, 4 bands): from 3 s (48 irreducible k-points) to 4 s (288 irreducible k-points) on 4 vCPUs (AMD EPYC), summing to 11 s.", "Together these used 13 vCPU-minutes."]}}